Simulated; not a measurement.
{"formula": "Rh3Sn", "space_group": "P6_3/mmc", "property": "orbital make-up of the electronic states", "method": {"name": "r²SCAN, with Löwdin's projections of the states", "program": "our DFT code", "known_error": "In our tests on 61 crystals, our DFT code and VASP agreed within 0.05 eV on a centre and 1 point on a share nine times in ten, but another choice of orbitals often changes a share by 10 to 60% of itself, and typically moves a centre by 0.1 eV, or by 0.3 for an early metal's d and 0.7 for a metal's p."}, "notes": ["Our DFT code projects the states on free atoms' orbitals, made orthogonal by Löwdin's method, and our own script averages over energy, so counts and shares are approximate.", "A shell's centre is the mean energy of the middle 80% of its filled states, over all its element's atoms, and its marks are the means around their 10% and 90% points. Its count includes its share of the bonds, so a formally empty shell has one too.", "Energies are from the Fermi level, and states are counted down to −12 eV, or −17 for Sn 5s and Sn 5p. A shell may have gaps between its marks, so its centre is a mean and needn't be a level. Weight in a distant band can pull a mark far out, and the centre too.", "Densities of states are of both spins, and are converged to about 5%, except beside narrow peaks and in dips. Those at the Fermi level are averaged over about 0.1 eV, so beside a steep edge they take in its tail.", "The rest of the states lies in shells that aren't named, such as most elements' outer s, or in no orbital, as between the atoms. Most metals' empty p shells aren't projected on, so their neighbours' counts and shares take in part of that weight.", "These states are calculated without spin–orbit coupling, which would split Sn 5p."], "caution": "The crystal's structure or ground state is in some doubt; see the notes after the results.", "structure": {"cell": {"a": 5.593, "c": 4.463}, "sites": [["Rh", "6h", 0.8371, 0.6742, 0.25], ["Sn", "2c", "1/3", "2/3", 0.25]], "relaxed_in": "r²SCAN", "starting_structure": "a calculated one from the Materials Project"}, "values": {"filled_shells": {"Rh 4d": {"electrons_per_atom": 8.3, "centre_eV": -2.62, "lower_mark_eV": -4.9, "upper_mark_eV": -0.7}, "Sn 5s": {"electrons_per_atom": 1.3, "centre_eV": -8.43, "lower_mark_eV": -9.9, "upper_mark_eV": -2.4}, "Sn 5p": {"electrons_per_atom": 2.5, "centre_eV": -4.35, "lower_mark_eV": -6.1, "upper_mark_eV": -1.7}}, "states_at_the_fermi_level_per_eV_per_atom": 0.79, "mean_states_per_eV_per_atom_in_ranges_from_the_fermi_level": {"−1.5 to 0 eV": 1.43, "−0.3 to 0 eV": 0.75, "0 to 0.3 eV": 0.75, "0 to 1.5 eV": 0.59}, "shares_at_the_fermi_level_percent": {"Rh 4d": 82, "Sn 5p": 6, "Sn 5s": 3, "the rest": 10}, "states_at_the_fermi_level_per_eV_per_atom_of_its_element": {"Rh 4d": 0.86, "Sn 5s": 0.085, "Sn 5p": 0.18}}, "ground_state": {"method": "r²SCAN", "program": "our DFT code", "energy_above_hull_meV_per_atom": 21, "magnetic_order": "none"}, "notes_on_the_results": {"notes": ["Within 1.5 eV of the Fermi level the density of states, per eV and atom and averaged over about 0.1 eV, is highest (2.42) at −0.75 eV. It stays above half of that from −1.53 to −0.53 eV, which reaches beyond those 1.5 eV. Within 1.5 eV of the Fermi level it is lowest (0.28) at +1.25 eV.", "The remaining notes are on the crystal's structure and ground state.", "The crystal lies 21 meV per atom above another structure of this formula, one from our own calculations in space group I4/mmm."]}, "run_times": {"this_property": ["Our DFT code, r²SCAN single point with density of states (8 atoms, 8×8×8 k-mesh, 2,940-point k-mesh for the density of states): 60 s on 4 vCPUs (Intel Xeon)."]}}